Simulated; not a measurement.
{"formula": "BaGaAlH2", "space_group": "P3m1", "property": "band gap", "method": {"name": "HSE06, without phonons or spin–orbit coupling", "program": "dft", "known_error": "In our tests HSE06 closed several narrow gaps, of up to 0.3 eV, and an optical one of 0.75 eV. A zero can also be false where the real crystal has a lower symmetry."}, "values": {"band_gap_eV": 0.0}, "structure": {"cell": {"a": 4.556, "c": 5.002}, "sites": [["Ba", "1a", 0, 0, 0], ["Ga", "1b", "1/3", "2/3", 0.4646], ["Al", "1c", "2/3", "1/3", 0.5335], ["H", "1b", "1/3", "2/3", 0.1306], ["H", "1c", "2/3", "1/3", 0.8716]], "relaxed_in": "r²SCAN", "starting_structure": "a calculated one from the Open Quantum Materials Database"}, "ground_state": {"method": "r²SCAN", "program": "dft", "energy_above_hull_meV_per_atom": 0, "band_gap_eV": 0.0, "magnetic_order": "none"}, "notes_on_the_results": {"notes": ["The valence and conduction bands overlap, by at least 0.30 eV."]}, "run_times": {"this_property": ["HSE06 single point with band energies (5 atoms, 180 k-points, bands at 1 k-point): 15 s on 16 vCPUs (Intel Xeon)."]}}